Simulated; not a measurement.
{"material": "amorphous Si₈₆N₁₄ at 2.564 g/cm³", "nominal_atomic_percent": {"N": 14.0, "Si": 86.0}, "how_its_cells_were_made": "Learned potentials (NEPs) cooled 6 melts of about 100 atoms (starting temperature 2700 to 3100 K) at 4.7 to 78 K/ps, at the stated density. Of several coolings of each, the amorphous one of lowest energy was annealed by the learned potential PET-MAD. The amorphous ones were 6 from NEP89. VASP, in r²SCAN+rVV10 without spin, then relaxed each glass's atoms at 0 K. Springs hindered gas molecules from forming while it was hot. The density is an input. So fast a quench leaves far more dangling bonds than a real film has, and the composition may really crystallise or unmix.", "cell": "Number 6 of 6. One cell's values scatter about the glass's.", "atoms_in_the_cell": {"N": 14, "Si": 86}, "structure": {"method": "A learned potential's quench, last relaxed in r²SCAN+rVV10 by our DFT code.", "cubic_cell_side_angstrom": 11.914, "positions_angstrom": {"N": [[5.16, 0.88, 8.7], [1.57, 9.8, 10.0], [2.29, 10.44, 0.81], [11.61, 7.13, 4.68], [0.09, 8.42, 8.05], [4.5, 11.43, 11.19], [6.17, 10.32, 9.21], [3.63, 10.5, 8.23], [5.8, 10.97, 6.44], [2.74, 7.87, 8.26], [11.55, 9.91, 0.31], [8.06, 0.47, 5.9], [6.63, 9.62, 11.85], [4.23, 8.82, 10.45]], "Si": [[11.11, 10.98, 5.53], [10.89, 8.69, 4.96], [10.21, 4.15, 0.19], [11.77, 1.15, 6.62], [9.52, 4.78, 2.37], [7.41, 2.65, 10.36], [1.76, 4.3, 5.09], [7.21, 8.98, 8.84], [7.86, 5.5, 8.76], [7.05, 4.4, 5.31], [3.06, 9.24, 9.28], [9.97, 0.94, 2.42], [4.42, 1.03, 10.33], [11.43, 6.04, 11.37], [10.31, 8.07, 8.24], [10.38, 1.43, 8.43], [9.1, 9.99, 8.05], [5.27, 2.29, 0.23], [1.4, 1.01, 3.73], [8.08, 10.59, 0.23], [6.56, 3.38, 3.2], [7.21, 5.04, 1.79], [3.63, 1.49, 1.59], [4.03, 6.54, 3.16], [3.37, 9.79, 4.05], [6.22, 4.31, 11.59], [1.1, 10.56, 11.49], [0.61, 0.93, 11.47], [4.36, 5.24, 10.39], [9.05, 3.39, 5.8], [11.63, 9.62, 2.02], [4.42, 2.61, 3.41], [6.43, 11.52, 3.18], [11.6, 11.52, 3.32], [3.84, 11.21, 0.9], [3.11, 7.65, 5.01], [2.28, 11.26, 7.37], [5.21, 11.15, 8.06], [5.05, 9.84, 2.39], [4.44, 1.73, 5.52], [6.21, 7.09, 2.41], [2.39, 4.16, 10.94], [9.58, 8.75, 3.04], [10.85, 4.61, 6.62], [5.41, 10.08, 10.71], [1.21, 7.09, 7.96], [7.41, 8.22, 3.94], [10.43, 1.74, 0.24], [6.67, 9.59, 5.76], [6.44, 2.06, 8.38], [10.92, 6.68, 3.05], [6.96, 1.48, 1.83], [7.64, 7.21, 10.32], [2.21, 1.96, 10.13], [2.77, 7.33, 1.37], [1.07, 6.47, 5.63], [9.91, 7.62, 10.52], [1.69, 4.16, 1.32], [4.15, 4.99, 8.0], [9.36, 6.29, 7.14], [8.56, 10.95, 2.49], [3.07, 3.24, 6.79], [2.02, 9.35, 2.16], [0.13, 2.65, 4.79], [4.26, 7.38, 11.42], [6.23, 4.22, 7.5], [8.21, 1.02, 11.78], [0.69, 6.28, 1.42], [3.1, 4.44, 3.17], [10.58, 11.19, 9.35], [9.95, 2.86, 3.74], [6.42, 7.88, 0.28], [8.79, 10.78, 5.91], [9.15, 4.08, 10.03], [6.37, 0.38, 5.45], [7.63, 6.65, 5.62], [1.38, 1.86, 1.55], [6.21, 7.8, 7.1], [0.79, 5.24, 9.58], [11.06, 3.69, 8.76], [0.55, 10.05, 8.56], [1.82, 1.57, 7.88], [8.41, 1.62, 7.17], [2.94, 11.8, 5.15], [10.12, 9.84, 11.23], [3.95, 7.19, 7.16]]}}, "density": {"method": "It's an input.", "g_per_cm3": 2.56}, "pressure": {"method": "The static pressure at that density, in r²SCAN+rVV10 by our DFT code.", "known_error": "It was within 1.5 GPa of VASP's in 19 films. It depends on the quench, and isn't a prediction of a deposited film's stress.", "gpa": 3.0}, "thermal_conductivity": {"method": "Calculated by the harmonic theory of Allen and Feldman, in r²SCAN+rVV10 without spin, by our plane-wave PAW DFT code. That relaxed the cell's atoms again at its volume, to 0.003 eV/Å, and found its force constants by perturbation theory, at 500 eV and the k-point (¼, ¼, ¼). They were interpolated to 4×4×4 wavevectors. The long-ranged forces of the Born charges are left out in this cell, where the filled and empty levels at that k-point, which may be a defect's, lie within 0.5 eV, and the levels there are smeared by 0.05 eV. A mode's diffusivity sums its couplings to the others by the heat flux, and we gave that sum's delta function a Gaussian's standard deviation of 1.2 meV, which is four spacings of the lower half of the modes. The modes have Bose–Einstein statistics, and the structure is frozen at every temperature. Anharmonicity, the long free paths of sound waves, any electrons' heat and a film's interfaces are left out.", "known_error": "It failed its check, and can read far too low. For 17 films of silicon nitride, silicon and carbon at room temperature, it gave a median 0.7 of the measured value, and 0.4 to 1.0 for eight in ten. It told them apart no better than one constant does. Hydrogenated silicon came out at a third of the measured value, and a bulk diamond-like carbon at under a tenth. Three carbon films read 0.8 to 1.5 at room temperature, and 0.4 to 0.9 at 100 K.", "cautions": ["Some of these results are doubtful; see the notes after them."], "at_300_k_w_per_m_k": 0.745, "along_x_y_and_z_at_300_k_w_per_m_k": [0.715, 0.773, 0.746], "by_temperature_w_per_m_k": {"100 K": 0.418, "150 K": 0.567, "200 K": 0.656, "250 K": 0.71, "300 K": 0.745, "400 K": 0.783, "500 K": 0.803, "600 K": 0.814}, "notes_on_the_results": {"cautions": ["In this cell, halving or doubling the Gaussian changes the value at 100 K by 13%."]}}, "run_times": ["r²SCAN+rVV10 relaxation, perturbation theory and Allen–Feldman sums in our DFT code (100 atoms): 687 s on 16 vCPUs (AMD EPYC)."]}